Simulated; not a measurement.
{"formula": "C3H9Br3P2", "space_group": "P2_1/c", "property": "spin–orbit splittings at the band edges", "method": {"name": "r²SCAN with spin–orbit coupling", "program": "dft", "known_error": "In our tests on 11 semiconductors with no atom heavier than tellurium, r²SCAN's split-off energies were typically 5% under the measured ones (in Carrier and Wei, arXiv:cond-mat/0403409), while its gaps are usually too narrow, and its spin splittings have had only one test against measurement (Sakano et al., arXiv:1205.3005)."}, "notes": ["The bands, and so the gap, were made self-consistent with spin–orbit coupling, with no atom moved.", "The crystal has an inversion, which with time reversal keeps every level twofold, so no band's spins are split.", "Coordinates of k are in the reciprocal axes of the conventional cell.", "The remaining notes are on the crystal's structure and ground state.", "In a crystal of molecules, the gap in r²SCAN+rVV10 was typically 35 to 45% narrower than by G₀W₀ in our tests."], "values": {"r²SCAN_gap_without_the_coupling_eV": 2.82, "r²SCAN_gap_with_the_coupling_eV": 2.79, "valence_top_at": "near k = (0.21, 0, 0.13)", "conduction_bottom_at": "near k = (0.08, 0, 0.33)", "valence_spin_splitting_meV": 0, "valence_spin_splitting_coefficient_α_eV_Å": 0, "conduction_spin_splitting_meV": 0, "conduction_spin_splitting_coefficient_α_eV_Å": 0}, "structure": {"cell": {"a": 7.092, "b": 16.81, "c": 8.988, "beta": 120.83}, "sites": [["C", "4e", 0.1208, 0.0976, 0.4578], ["C", "4e", 0.2956, 0.0879, 0.8303], ["C", "4e", 0.3267, 0.233, 0.6778], ["H", "4e", 0.0331, 0.6153, 0.0508], ["H", "4e", 0.1344, 0.1098, 0.8], ["H", "4e", 0.1247, 0.0335, 0.441], ["H", "4e", 0.1373, 0.128, 0.358], ["H", "4e", 0.1699, 0.2456, 0.669], ["H", "4e", 0.2979, 0.0232, 0.8304], ["H", "4e", 0.3297, 0.2385, 0.0703], ["H", "4e", 0.4198, 0.1097, 0.9577], ["H", "4e", 0.4627, 0.2444, 0.2996], ["P", "4e", 0.3436, 0.1269, 0.6666], ["P", "4e", 0.3288, 0.5845, 0.7964], ["Br", "4e", 0.1512, 0.5945, 0.5009], ["Br", "4e", 0.2257, 0.7179, 0.8382], ["Br", "4e", 0.4904, 0.0621, 0.3084]], "relaxed_in": "r²SCAN+rVV10", "starting_structure": "a calculated one from the Materials Project"}, "ground_state": {"method": "r²SCAN+rVV10", "program": "dft", "energy_above_hull_meV_per_atom": 8, "magnetic_order": "none"}, "notes_on_the_results": {"notes": ["Without the coupling, neither edge is a threefold level that lies clear of the other bands, so no split-off energy is given."]}, "run_times": {"this_property": ["r²SCAN single point, 2 runs (68 atoms): 12 s (12 k-points) and 20 s (48 k-points) on 16 vCPUs (Intel Xeon).", "r²SCAN single point with band energies, 2 runs (68 atoms, 12 k-points): 12 s (bands at 27 k-points) and 38 s (bands at 50 k-points) on 16 vCPUs.", "r²SCAN+SOC single point with band energies (68 atoms, 12 k-points, with a search for the band edges over many further k-points): 51 s on 16 vCPUs (Intel Xeon).", "Together these used 35 vCPU-minutes."]}}